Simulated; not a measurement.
{"formula": "Y4ScAg3", "space_group": "Pmmm", "property": "Bader charges", "method": {"name": "r²SCAN, with Bader's analysis of the density", "program": "our DFT code", "known_error": "In our tests on over 100 crystals, our DFT code's and VASP's mean charges of an element differed by 0.01 e in the median, and by about 0.3 e at most, in perchlorates, where our DFT code's match a calculation with all the electrons."}, "notes": ["Sites are numbered by element in the order of the structure's list, and are given only where an element's atoms differ by 0.05 e or more.", "A Bader charge is not an oxidation state: in a salt it's usually smaller, and in an alloy it also counts how the atoms share the space.", "Our own script averages the atoms' charges, and gives any maximum of the density on a bond between two like atoms of a non-metal or metalloid to those atoms.", "Electrons between the atoms, as in an electride, count as an atom's unless the density has a maximum there."], "caution": "The crystal's structure or ground state is in some doubt; see the notes after the results.", "values": {"mean_charges_e": {"Y": 1.36, "Sc": 0.08, "Ag": -1.84}, "charges_of_unlike_sites_e": {"Y1": 1.07, "Y2": 1.57, "Y3": 1.4, "Ag1": -1.6, "Ag2": -1.96}, "mean_basin_volumes_Å3": {"Y": 19.0, "Sc": 23.4, "Ag": 33.3}}, "structure": {"cell": {"a": 3.687, "b": 5.167, "c": 10.473}, "sites": [["Y", "1a", 0, 0, 0], ["Y", "1c", 0, 0, 0.5], ["Y", "2r", 0, 0.5, 0.2629], ["Sc", "1f", 0.5, 0.5, 0], ["Ag", "1h", 0.5, 0.5, 0.5], ["Ag", "2s", 0.5, 0, 0.2381]], "relaxed_in": "r²SCAN", "starting_structure": "a calculated one from the Alexandria database"}, "ground_state": {"method": "r²SCAN", "program": "our DFT code", "energy_above_hull_meV_per_atom": 75, "magnetic_order": "ferromagnetic", "kind_of_order_is_decided_in_this_method": false}, "notes_on_the_results": {"notes": ["The remaining notes are on the crystal's structure and ground state.", "The magnetic order is undecided, since the lowest states are too close to rank with confidence. DFT often gives a metal weak moments that the real one lacks, so this one's may not be real."]}, "run_times": {"this_property": ["Our DFT code, r²SCAN single point with Bader charges (8 atoms, 440 k-points, spin-polarised): 43 s on 16 vCPUs (AMD EPYC)."]}}